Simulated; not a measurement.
{"series": "Loss of X from ZrEtX3 as a radical, in the gas", "what_changes": "the ligand X", "about": "These values are gathered from the members' own records, and the series may have further members that aren't given here. A pair of members is compared in the methods that have both. The methods disagree on it if two put it in opposite orders, each by more than any stated margin, and it's otherwise too close to tell if one is within that margin. Signs are counted likewise. A percentage is null where the mean size is within the margin. Agreement between methods doesn't show that they're right.", "quantities": [{"quantity": "the reaction's enthalpy at 298 K, in kJ/mol", "methods_and_checks": ["Single points, in Gaussian bases, on PBE0-D3(BJ) structures, with shared vibrational and spin–orbit terms. CCSD(T) is in a triple-zeta basis, with MP2's correction to quadruple zeta. A member may never have been made. The check that follows covers only the members that are marked as within it. On 30 measured transition metals' bond enthalpies (nearly all to F, Cl or methyl, and none of them to Zr or Hf), ωB97M-V is off by a mean of 18 kJ/mol (4.8%), and passes the marks that were set beforehand."], "members": [{"member": "ZrEtCl3 (X = Cl)", "ωB97M-V": 492.1, "PBE0-D3(BJ)": 486.8, "r²SCAN-D4": 492.6, "ωB97M(2)": 493.0, "CCSD(T)": 489.1}, {"member": "ZrEt(NMe2)3 (X = NMe2, dimethylamido)", "ωB97M-V": 380.8, "PBE0-D3(BJ)": 361.4, "r²SCAN-D4": 350.2, "ωB97M(2)": 384.5, "CCSD(T)": 385.5}, {"member": "ZrEt(OMe)3 (X = OMe, methoxo)", "ωB97M-V": 487.7, "PBE0-D3(BJ)": 467.0, "r²SCAN-D4": 462.3, "ωB97M(2)": 494.0, "CCSD(T)": 498.3}], "agreement": {"margin": 4.0, "all methods": {"on_each_member's_sign": {"agree": 3, "disagree": 0}, "on_each_pair's_order": {"agree": 2, "disagree": 1}}, "PBE0-D3(BJ) against ωB97M-V": {"on_each_member's_sign": {"agree": 3, "disagree": 0}, "on_each_pair's_order": {"agree": 3, "disagree": 0}, "mean_difference": -15.1, "mean_absolute_difference_as_percent_of_the_mean_size": 3.3, "mean_absolute_difference_in_changes_between_members_as_percent_of_their_mean_size": 13.8}, "r²SCAN-D4 against ωB97M-V": {"on_each_member's_sign": {"agree": 3, "disagree": 0}, "on_each_pair's_order": {"agree": 3, "disagree": 0}, "mean_difference": -18.5, "mean_absolute_difference_as_percent_of_the_mean_size": 4.2, "mean_absolute_difference_in_changes_between_members_as_percent_of_their_mean_size": 27.9}, "ωB97M(2) against ωB97M-V": {"on_each_member's_sign": {"agree": 3, "disagree": 0}, "on_each_pair's_order": {"agree": 2, "disagree": 0, "too_close_to_tell": 1}, "mean_difference": 3.63, "mean_absolute_difference_as_percent_of_the_mean_size": 0.8, "mean_absolute_difference_in_changes_between_members_as_percent_of_their_mean_size": 4.9}, "CCSD(T) against ωB97M-V": {"on_each_member's_sign": {"agree": 3, "disagree": 0}, "on_each_pair's_order": {"agree": 2, "disagree": 1}, "mean_difference": 4.1, "mean_absolute_difference_as_percent_of_the_mean_size": 1.3, "mean_absolute_difference_in_changes_between_members_as_percent_of_their_mean_size": 12.2}}}, {"quantity": "the length of the bond that breaks, in Å", "methods_and_checks": ["Relaxed in PBE0-D3(BJ), in the DFT code. On 33 measured gas-phase bond lengths, PBE0-D3(BJ) is off by a mean of 0.009 Å (0.5%), and passes the marks that were set beforehand."], "members": [{"member": "ZrEtCl3 (X = Cl)", "PBE0-D3(BJ)": 2.334}, {"member": "ZrEt(NMe2)3 (X = NMe2, dimethylamido)", "PBE0-D3(BJ)": 2.038}, {"member": "ZrEt(OMe)3 (X = OMe, methoxo)", "PBE0-D3(BJ)": 1.922}]}]}